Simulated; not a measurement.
{"material": "amorphous SiO₂/largely crystalline HfO₂ with an oxide layer of W, at 3.6×10¹⁴ cations/cm²", "family": "thinner and thicker dipole layers between amorphous silica and largely crystalline hafnia", "design": {"dopant": "W", "codopant": null, "share": 50, "cations": 4}, "added_cations_1e14_per_cm2": {"W": 3.63}, "method": "Learned potentials made this structure. NEP89 quenched the two films, and PET-MAD relaxed them, and then, with every mass set to 25 u, melted the middle of the stack at 5000 K, held it at 3200 K for 4.5 ps, cooled it to 1400 K in 9 ps and then to 100 K, and relaxed it. r²SCAN at 500 eV (PAW, Γ point, dipole correction) then relaxed it for up to 12 steps, towards 0.12 eV/Å. Atoms tagged 0 stayed where the potentials put them, and those tagged 2 moved as one body. The undoped stacks' and crystalline oxides' values were calculated beforehand in the DFT code, with the same PAW files. A threshold shift is the vacuum step of a blank, which is the same stack with a layer of HfO₂, less this stack's. The blank's layer has as many cations as this one. What HSE06 adds to the blank is taken from a blank with eight. No cell was tested for whether bonds still join the silica to the hafnia.", "check_against_measurements": "At this dose the method failed its check. With La, Al and Y, mean shifts from the blank were 0.165 V off, where predicting no shift gives 0.166, though the three came out in the measured order. From the stack with no layer, which wasn't the check's zero, they were 0.05 V off. The measured values were interpolated or scaled from other doses, and the other elements and quantities are unchecked at this one. No measured shift was compared for W.", "limits": "There is no silicon channel, gate metal or fixed charge, and the layer was put at the interface by hand. The potentials have no explicit long-range electrostatics. PET-MAD's energies favour large dipoles more than r²SCAN's do, so it probably exaggerates differences between layers. The slab's free faces can set its gap. The melt's height is fixed by an assumed volume for each oxide, which the added thickness mostly repeats.", "note": "This is one small glass. Its step scatters from glass to glass by 0.6 to 1.2 V, depending on the layer, so only the mean of many is a prediction. A state's shares are as the DFT code divides it among the atoms, and another division would give other shares.", "zero_of_the_shifts": "The blank only adds HfO₂ to HfO₂, which should shift nothing, yet its vacuum step lies 0.21 ± 0.05 V from that of the stack with no layer, for an unknown cause. So the zero of these shifts is unsure by about that much, and those from the blank were mostly more negative than the measured ones. This layer's mean shift is negative from the blank and positive from the stack with no layer, so the calculation doesn't show which way it moves a threshold.", "threshold_shift_of_all_cells_V": {"mean": -0.189, "standard_error": 0.075, "cells": 126, "mean_from_the_stack_with_no_layer": 0.023}, "r2SCAN": {"vacuum_step_hafnia_less_silica_eV": 0.283, "slab_gap_eV": 2.557, "highest_filled_state_shares": {"Si": 0.0, "O": 0.95, "Hf": 0.05, "W": 0.0}, "lowest_empty_state_shares": {"Si": 0.01, "O": 0.39, "Hf": 0.02, "W": 0.57}, "threshold_shift_V": -1.604, "largest_force_left_eV_per_angstrom": 0.104, "dopants": {"W": {"effective_coordination_number": 4.01, "oxygen_bond_angstrom": 1.803, "share_of_its_oxygens_on_Si": 0.38, "share_of_its_oxygens_on_Hf": 0.31}}, "Si_O_Si_bridges": 43, "oxygens_on_one_Si": 10, "O_O_bonds": 0}, "structure_from_the_learned_potentials": {"cell_angstrom": [10.5, 10.5, 29.0], "elements": "Si Si O O O O Si Si O Si Si Si O O Si O O O O O Si Si Si O Si Si O O Si Si O Si O O O O O Si Si O O O O O O O O O O O Si O Si O O O Si O O O Si O O O O O O O O Si Si O O O O O Hf Hf Hf O O O Hf O O O O O Hf O Hf O Hf O O O O Hf O O Hf O Hf Hf Hf O O Hf Hf O Hf O O O O O Hf O O O O O Hf Hf Hf O Hf O Hf O O O O O O Hf O O O O O Hf O Hf W O O W O O O O O W O O O W O O", "tags": "1110111010001000001010101001111100010000111001100100101001011110011001011121111112121222212121211222122211121122221211122121211222111122222211211111111111111111", "positions_angstrom": [[2.192, 0.72, 12.371], [8.154, 1.003, 9.386], [1.744, 5.654, 9.659], [2.651, 1.291, 7.397], [5.41, 6.422, 17.58], [7.046, 9.643, 15.431], [4.876, 7.704, 16.769], [8.625, 1.405, 6.288], [5.796, 6.544, 12.149], [2.862, 2.906, 7.328], [1.826, 6.92, 8.68], [10.411, 3.842, 6.238], [5.001, 7.956, 15.171], [6.499, 3.457, 7.561], [7.624, 4.631, 7.605], [4.256, 3.054, 6.406], [7.015, 5.874, 6.781], [8.949, 10.359, 5.865], [4.478, 8.373, 10.83], [7.37, 8.236, 5.739], [5.856, 9.208, 14.485], [3.783, 0.12, 7.435], [2.866, 4.581, 10.009], [3.461, 9.398, 6.404], [5.899, 8.05, 11.562], [7.291, 8.768, 8.946], [8.755, 1.414, 7.931], [8.905, 1.862, 12.865], [9.776, 0.755, 12.051], [7.664, 3.883, 10.374], [4.7, 10.445, 14.511], [5.196, 5.136, 11.685], [2.096, 7.242, 5.534], [6.136, 8.044, 8.056], [7.091, 1.838, 5.802], [4.376, 4.359, 12.85], [9.135, 4.276, 7.151], [0.604, 6.722, 6.022], [6.324, 7.329, 6.592], [3.176, 3.6, 8.786], [3.253, 1.888, 12.739], [1.94, 0.017, 13.849], [6.349, 4.147, 11.226], [7.843, 4.937, 9.169], [9.776, 2.42, 5.656], [7.12, 8.149, 10.462], [1.925, 8.232, 9.679], [1.421, 3.504, 6.821], [3.222, 7.095, 7.857], [7.488, 2.342, 9.95], [3.409, 7.758, 6.379], [8.639, 8.682, 7.986], [8.879, 3.468, 12.879], [4.869, 7.239, 5.87], [6.123, 8.973, 12.895], [10.0, 7.893, 5.757], [8.78, 8.806, 6.338], [2.698, 10.156, 11.306], [7.026, 10.352, 9.194], [8.944, 4.008, 11.362], [3.022, 3.498, 12.7], [7.604, 4.08, 13.717], [2.324, 3.748, 11.27], [5.224, 0.85, 7.21], [3.758, 9.966, 8.896], [2.033, 4.009, 13.851], [4.214, 5.369, 10.42], [0.204, 5.249, 5.401], [0.657, 6.54, 7.639], [3.215, 9.138, 10.157], [5.748, 2.313, 6.689], [9.192, 0.478, 10.559], [5.714, 8.798, 17.641], [6.154, 3.982, 18.027], [7.854, 2.463, 23.594], [1.191, 0.736, 18.038], [7.383, 5.777, 18.12], [4.747, 4.176, 19.392], [4.948, 7.726, 19.473], [3.3, 4.275, 17.989], [3.604, 9.404, 19.53], [2.604, 5.968, 23.587], [9.836, 7.756, 19.416], [10.295, 2.466, 23.536], [0.784, 1.34, 11.885], [7.856, 5.962, 23.588], [2.597, 9.467, 23.591], [10.249, 7.719, 21.58], [9.0, 7.715, 23.166], [8.238, 7.668, 17.864], [6.413, 9.463, 22.066], [0.95, 2.545, 19.865], [9.001, 0.712, 23.168], [0.841, 7.711, 18.025], [7.526, 4.21, 21.777], [8.346, 6.903, 13.694], [6.138, 9.398, 20.033], [3.747, 0.714, 23.166], [4.999, 0.713, 21.582], [7.528, 0.711, 21.78], [2.012, 2.663, 18.124], [5.0, 7.712, 21.579], [3.747, 7.716, 23.163], [3.75, 4.215, 23.168], [10.077, 0.735, 19.391], [0.821, 2.978, 16.104], [0.843, 4.383, 18.089], [1.164, 5.968, 22.06], [7.716, 9.672, 17.402], [8.626, 4.123, 17.914], [6.414, 5.962, 22.065], [7.527, 7.714, 21.778], [4.999, 4.214, 21.583], [10.251, 0.714, 21.58], [8.834, 0.988, 17.682], [10.296, 5.967, 23.533], [2.142, 5.998, 18.283], [9.912, 9.994, 13.083], [3.685, 2.153, 19.191], [2.277, 7.718, 21.772], [2.279, 0.718, 21.775], [3.616, 6.126, 19.663], [6.413, 2.46, 22.066], [7.5, 2.432, 18.406], [1.161, 9.468, 22.061], [8.906, 2.432, 19.843], [4.974, 0.54, 19.429], [10.291, 9.468, 23.536], [1.164, 2.466, 22.063], [2.602, 2.467, 23.592], [6.194, 5.98, 19.899], [9.957, 5.607, 15.755], [0.597, 7.735, 14.271], [3.724, 10.478, 17.178], [5.038, 9.463, 23.534], [9.001, 4.212, 23.164], [5.044, 2.463, 23.54], [5.046, 5.967, 23.539], [7.849, 9.464, 23.599], [2.278, 4.216, 21.777], [8.843, 5.975, 19.645], [9.964, 4.272, 19.517], [10.25, 4.212, 21.578], [2.06, 9.368, 18.218], [0.93, 4.491, 15.256], [0.861, 9.475, 19.907], [6.122, 2.386, 19.982], [3.221, 0.337, 15.513], [3.35, 7.744, 17.426], [6.353, 0.756, 17.962], [3.077, 2.034, 15.744], [2.043, 5.58, 16.063], [7.264, 5.758, 15.971], [0.29, 9.354, 14.659], [8.903, 9.575, 19.291], [0.882, 6.0, 19.955], [9.997, 4.258, 13.769], [8.419, 5.52, 14.678], [9.566, 9.377, 15.902], [1.718, 9.661, 15.987]]}, "structure_after_r2SCAN": {"cell_angstrom": [10.5, 10.5, 29.0], "elements": "Si Si O O O O Si Si O Si Si Si O O Si O O O O O Si Si Si O Si Si O O Si Si O Si O O O O O Si Si O O O O O O O O O O O Si O Si O O O Si O O O Si O O O O O O O O Si Si O O O O O Hf Hf Hf O O O Hf O O O O O Hf O Hf O Hf O O O O Hf O O Hf O Hf Hf Hf O O Hf Hf O Hf O O O O O Hf O O O O O Hf Hf Hf O Hf O Hf O O O O O O Hf O O O O O Hf O Hf W O O W O O O O O W O O O W O O", "tags": "1110111010001000001010101001111100010000111001100100101001011110011001011121111112121222212121211222122211121122221211122121211222111122222211211111111111111111", "positions_angstrom": [[2.231, 0.68, 12.361], [8.158, 0.997, 9.386], [1.752, 5.651, 9.65], [2.651, 1.291, 7.397], [5.278, 6.191, 17.439], [7.016, 9.429, 15.398], [4.747, 7.494, 16.675], [8.625, 1.405, 6.288], [5.822, 6.502, 12.118], [2.862, 2.906, 7.328], [1.826, 6.92, 8.68], [10.411, 3.842, 6.238], [4.894, 7.823, 15.083], [6.499, 3.457, 7.561], [7.624, 4.631, 7.605], [4.256, 3.054, 6.406], [7.015, 5.874, 6.781], [8.949, 10.359, 5.865], [4.5, 8.297, 10.754], [7.37, 8.236, 5.739], [5.793, 9.078, 14.464], [3.783, 0.12, 7.435], [2.866, 4.574, 10.016], [3.461, 9.398, 6.404], [5.903, 8.007, 11.535], [7.291, 8.768, 8.946], [8.755, 1.414, 7.931], [8.985, 1.81, 12.823], [9.837, 0.694, 12.001], [7.668, 3.865, 10.362], [4.691, 10.356, 14.534], [5.202, 5.101, 11.674], [2.096, 7.242, 5.534], [6.136, 8.044, 8.056], [7.091, 1.838, 5.802], [4.376, 4.333, 12.834], [9.135, 4.276, 7.151], [0.604, 6.722, 6.022], [6.324, 7.329, 6.592], [3.176, 3.6, 8.786], [3.296, 1.851, 12.698], [1.939, -0.026, 13.82], [6.352, 4.112, 11.208], [7.843, 4.937, 9.169], [9.776, 2.42, 5.656], [7.141, 8.136, 10.451], [1.926, 8.233, 9.666], [1.421, 3.504, 6.821], [3.222, 7.095, 7.857], [7.474, 2.332, 9.921], [3.409, 7.758, 6.379], [8.639, 8.682, 7.986], [8.926, 3.413, 12.824], [4.869, 7.239, 5.87], [6.067, 8.929, 12.862], [10.0, 7.893, 5.757], [8.78, 8.806, 6.338], [2.771, 10.099, 11.329], [7.026, 10.352, 9.194], [8.973, 3.962, 11.308], [3.031, 3.456, 12.694], [7.632, 3.993, 13.644], [2.33, 3.736, 11.268], [5.224, 0.85, 7.21], [3.758, 9.966, 8.896], [2.033, 3.902, 13.848], [4.224, 5.349, 10.406], [0.204, 5.249, 5.401], [0.657, 6.54, 7.639], [3.238, 9.108, 10.15], [5.748, 2.313, 6.689], [9.222, 0.464, 10.51], [5.576, 8.584, 17.555], [6.014, 3.768, 17.924], [7.694, 2.244, 23.497], [1.062, 0.52, 17.933], [7.247, 5.564, 18.03], [4.625, 3.967, 19.305], [4.795, 7.519, 19.388], [3.161, 4.064, 17.939], [3.453, 9.183, 19.46], [2.444, 5.749, 23.49], [9.699, 7.531, 19.332], [10.136, 2.247, 23.44], [0.839, 1.285, 11.811], [7.696, 5.743, 23.492], [2.437, 9.248, 23.494], [10.089, 7.5, 21.483], [8.84, 7.496, 23.069], [8.109, 7.457, 17.795], [6.254, 9.244, 21.969], [0.799, 2.338, 19.753], [8.841, 0.493, 23.072], [0.714, 7.502, 17.935], [7.367, 3.991, 21.68], [8.347, 6.85, 13.645], [5.999, 9.184, 19.923], [3.588, 0.496, 23.07], [4.84, 0.494, 21.485], [7.369, 0.492, 21.684], [1.889, 2.45, 18.033], [4.84, 7.494, 21.483], [3.588, 7.497, 23.067], [3.59, 3.996, 23.071], [9.941, 0.523, 19.295], [0.732, 2.804, 15.971], [0.7, 4.18, 17.958], [1.004, 5.749, 21.964], [7.552, 9.458, 17.405], [8.488, 3.914, 17.804], [6.254, 5.743, 21.968], [7.368, 7.496, 21.682], [4.84, 3.995, 21.486], [10.091, 0.496, 21.484], [8.7, 0.753, 17.59], [10.137, 5.748, 23.437], [2.013, 5.793, 18.218], [9.951, 9.893, 12.961], [3.536, 1.931, 19.103], [2.118, 7.5, 21.675], [2.119, 0.499, 21.678], [3.477, 5.926, 19.585], [6.253, 2.242, 21.97], [7.36, 2.22, 18.313], [1.001, 9.249, 21.964], [8.761, 2.216, 19.737], [4.817, 0.326, 19.352], [10.132, 9.249, 23.439], [1.004, 2.248, 21.966], [2.443, 2.248, 23.495], [6.047, 5.756, 19.787], [9.908, 5.499, 15.725], [0.668, 7.572, 14.061], [3.648, 10.284, 17.161], [4.879, 9.244, 23.437], [8.841, 3.993, 23.067], [4.885, 2.244, 23.443], [4.886, 5.748, 23.443], [7.689, 9.245, 23.502], [2.119, 3.998, 21.68], [8.696, 5.75, 19.553], [9.827, 4.057, 19.411], [10.09, 3.994, 21.481], [1.923, 9.152, 18.139], [0.881, 4.371, 15.229], [0.712, 9.262, 19.807], [5.975, 2.186, 19.878], [3.179, 0.199, 15.507], [3.236, 7.546, 17.355], [6.209, 0.545, 17.891], [3.023, 1.888, 15.8], [2.023, 5.435, 16.017], [7.197, 5.652, 15.863], [0.322, 9.172, 14.526], [8.759, 9.36, 19.231], [0.727, 5.781, 19.854], [10.024, 4.247, 13.679], [8.401, 5.452, 14.616], [9.579, 9.116, 15.724], [1.705, 9.461, 15.892]]}, "run_times": ["melt and quench of 2 cells with the learned potential PET-MAD, 64 runs (160 atoms): 2,167 to 4,503 s each on 4 vCPUs (AMD EPYC, Intel Xeon).", "r²SCAN relaxation, 128 runs (160 atoms): 120 to 863 s each on 16 vCPUs (AMD EPYC, Intel Xeon).", "HSE06 single point, 4 runs (160 atoms): 440 to 1,287 s each on 16 vCPUs (AMD EPYC, Intel Xeon)."]}